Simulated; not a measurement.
{"formula": "BaAg2GeSe3S", "space_group": "P1", "property": "lattice thermal conductivity", "of": {"temperature_K": 300}, "method": {"name": "the phonons' Boltzmann equation with three-phonon, four-phonon and isotope scattering, and wave-like tunnelling between branches, on forces from r²SCAN+rVV10", "program": "The DFT code, phono3py 4.13 and FourPhonon 1.3, with our own scripts for the force constants", "known_error": "In our tests near 300 K, some in PBEsol, crystals that were too anharmonic for this method or had imaginary modes came out at 0.3 to 4 times the measured value."}, "notes": ["Se and S are ordered here on sites with like surroundings, over which a real sample may mix them at random. The conductivity is the ordered model's. Scattering by disorder is left out, so the disordered alloy's may be several times lower, above all where it mixes unlike masses.", "An element's sites are numbered in the order in which the structure lists them.", "Wavevectors q are in the reciprocal axes of the conventional cell.", "The remaining notes are on the crystal's structure and ground state.", "r²SCAN+rVV10 puts Cu's and Ag's filled d levels too high, so such a compound's gap is typically 0.6 to 1.1 eV too narrow, and can close."], "caution": "Some of these results are doubtful; see the notes after them.", "values": {"conductivity_W_per_m_K": null}, "structure": {"cell": {"a": 6.412, "b": 6.456, "c": 6.472, "alpha": 112.32, "beta": 114.46, "gamma": 101.35}, "sites": [["Ag", "1a", 0, 0, 0], ["Ag", "1a", 0.3587, 0.3601, 0.9683], ["Ba", "1a", 0.1812, 0.6716, 0.4926], ["Ge", "1a", 0.6652, 0.178, 0.4909], ["Se", "1a", 0.0225, 0.5324, 0.8766], ["Se", "1a", 0.6435, 0.1465, 0.1062], ["Se", "1a", 0.7098, 0.8253, 0.4944], ["S", "1a", 0.3199, 0.1973, 0.4829]], "relaxed_in": "r²SCAN+rVV10", "starting_structure": "a calculated one from the Open Quantum Materials Database"}, "ground_state": {"method": "r²SCAN+rVV10", "program": "dft", "energy_above_hull_meV_per_atom": 3, "magnetic_order": "none"}, "notes_on_the_results": {"notes": ["The conductivity isn't settled, since at 300 K the calculated widths of its phonons are on average 9.1% of their frequencies, and we trust this perturbation theory only up to 8%. Without four-phonon scattering, whose calculated rates are unsure once they are so high, the mean width would be 4.1%. The fitted force constants give no imaginary phonon.", "The solution itself came to 0.55 W/(m K), as a mean over directions. That and the figures below may be far off, and count as no values. In our tests, crystals that were too anharmonic mostly came out at 0.4 to 0.9 times their measured conductivities, but CuI at 4 times. The force constants were fitted to the forces in 296 randomly displaced supercells, with Born charges found by perturbation theory with r²SCAN.", "By direction, the solution came to 0.53 W/(m K) along a, 0.50 along b and 0.57 along c, and its principal values are 0.42, 0.48 and 0.75. The lowest lies 17° from the normal to a and c.", "The heat capacity is 1.54 MJ/(m³ K). In displacements as large as classical thermal motion's, the cubic forces are 22% of the harmonic ones. The strongest bonds set that figure, which says little of a loosely held atom. Over all the modes, most of which carry little heat, the phonons' widths are on average 9.1% of their frequencies, and would be 4.1% without four-phonon scattering. Four-phonon collisions make 25% of the scattering of those that carry the heat.", "Half of the heat is carried by phonons below 23 cm⁻¹, and nine tenths below 112, in a spectrum that reaches 387 and whose widest gap runs from 290 to 373. Half is carried by free paths of over 10.0 nm, in modes that hold 0.58% of the heat capacity. Half is carried by phonons that are faster than 1.5 km/s, and half by those that live longer than 6.4 ps. These medians follow whichever modes still carry the heat, so more scattering can raise them.", "By frequency, in steps of 20 cm⁻¹ from zero, the shares of the heat are 31, 37, 6, 8, 5, 5, 2 and 3%, with 3% above 160. By branch, counted from the lowest at each wavevector, the first 6 carry 23, 24, 22, 1, 1 and 1%, and the other 18 together 27%.", "These are the 8 modes with the largest shares of the heat on this mesh of 1,331 wavevectors, each with its number of equivalent wavevectors, its frequency, speed and lifetime, and their joint share: branch 3 at q = (1/11, 0, 0), ×2, 21 cm⁻¹, 3.7 km/s, 23 ps, 4.4%; branch 3 at q = (0, 1/11, −1/11), ×2, 21 cm⁻¹, 3.7 km/s, 22 ps, 4.2%; branch 3 at q = (1/11, −1/11, 0), ×2, 23 cm⁻¹, 3.8 km/s, 13 ps, 2.5%; branch 1 at q = (0, 1/11, −1/11), ×2, 10 cm⁻¹, 1.8 km/s, 48 ps, 2.2%; branch 1 at q = (1/11, 0, 0), ×2, 9 cm⁻¹, 1.8 km/s, 41 ps, 1.9%; branch 3 at q = (0, 0, 1/11), ×2, 23 cm⁻¹, 3.8 km/s, 8.0 ps, 1.6%; branch 2 at q = (0, 0, 1/11), ×2, 11 cm⁻¹, 1.7 km/s, 36 ps, 1.5%; branch 2 at q = (1/11, 1/11, −1/11), ×2, 13 cm⁻¹, 1.6 km/s, 45 ps, 1.5%. The modes nearest Γ also stand for the longer waves that the mesh misses, so their shares, and those of the lowest frequencies, depend on the mesh. The four-phonon rates are sampled at random, so the lifetime and share of a mode that is scattered mostly that way can be far off.", "It would be 35% higher without four-phonon scattering, 1% higher with one isotope of each element, and the same by relaxation times, which treat every collision as resisting the flow. Tunnelling between modes gives 30% of it, or 0.16 W/(m K), which is left out of the shares of the heat above. Our own correction for the longest sound waves, which phono3py's mesh samples poorly, gives 11% of the conductivity. In grains of 100 nm, whose walls scatter every phonon, it is 0.48 W/(m K), or 87% as much. That includes 0.16 W/(m K) of tunnelling, which was calculated again with the walls' scattering added to the modes' widths. Of the heat in those grains, tunnelling aside, half is carried below 29 cm⁻¹ and nine tenths below 118, and the lowest three branches carry 63%. With tunnelling, the conductivity within such a grain is 0.47 W/(m K) along a, 0.43 along b and 0.50 along c. Tunnelling isn't calculated again for the mean values without four-phonon scattering and with one isotope of each element, but is held at 0.16 W/(m K).", "By the fitted force constants, the lowest optical mode at Γ is 36 cm⁻¹, with 37% of its kinetic energy on Ag (28% on Ag2), 36% on Ba and 26% on Se (11% on Se2); and the lowest mode of the waves that double the cell, at q = (1/2, 1/2, 0), is 28 cm⁻¹, with 60% of its kinetic energy on Ag (38% on Ag2 and 22% on Ag1) and 30% on Se (13% on Se2 and 10% on Se1). Under 40 cm⁻¹ the fit can be off by tens of cm⁻¹, and can hide a weak instability. A mode can be low because its atoms are heavy, so these shares needn't show which atom is held most loosely.", "At 300 K its phonons are strongly damped. Heat then also shifts their frequencies, which is left out, and can change the value by a third or more.", "A separate calculation of its harmonic spectrum, by frozen waves, found no imaginary mode at its own wavevectors."]}, "run_times": {"this_property": ["Drawing of randomly displaced supercells: 2 s on 4 vCPUs (Intel Xeon).", "r²SCAN+rVV10 single point, 212 runs: from 7 s (32 atoms, 2×2×2 k-mesh) to 30 s (32 atoms, 12 k-points) on 16 vCPUs, summing to 43 min.", "r²SCAN+rVV10 single point, 88 runs (24 atoms): from 14 s (9 k-points) to 25 s (12 k-points) on 4 vCPUs (AMD EPYC), summing to 27 min.", "r²SCAN DFPT permittivity and Born charges with their ground state (8 atoms, 6×6×6 k-mesh, further k-points of its own for the field's response): 3.8 min on 16 vCPUs (AMD EPYC).", "phono3py and FourPhonon, phonon Boltzmann transport with three-phonon scattering and randomly sampled four-phonon processes, after a fit of force constants to given forces (8 atoms, 1,331 three-phonon q-points): 19 min on 16 vCPUs (AMD EPYC).", "Together these used 20 vCPU-hours."]}}